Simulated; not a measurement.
{"formula": "Y2ZrPd5Al2", "space_group": "P4/mbm", "property": "electric field gradients and quadrupole couplings", "method": {"name": "r²SCAN", "program": "our DFT code", "known_error": "In our tests on 74 crystals, 83 quadrupole couplings of various elements lay typically 10% from the measured ones, and within 25% four times in five, though small ones can be far off."}, "notes": ["The gradients are for atoms at rest. Vzz is the tensor's principal value of largest size. A coupling is the size of eQVzz/h, for the isotope's tabulated quadrupole moment Q (Stone, IAEA, INDC(NDS)-0833, 2021). A site's number counts its element's sites in the structure's order."], "caution": "Some of these results are doubtful; see the notes after them.", "structure": {"cell": {"a": 10.098, "c": 3.602}, "sites": [["Y", "4g", 0.1758, 0.6758, 0], ["Zr", "2a", 0, 0, 0], ["Pd", "2c", 0, 0.5, 0.5], ["Pd", "8j", 0.0598, 0.2081, 0.5], ["Al", "4g", 0.3777, 0.8777, 0]], "relaxed_in": "r²SCAN", "starting_structure": "a calculated one from the Alexandria database"}, "values": {"sites": {"Y": {"Vzz_1e21_V_per_m2": 4.6, "asymmetry": 0.42}, "Zr": {"Vzz_1e21_V_per_m2": -3.74, "asymmetry": 0.0, "isotope": "91Zr", "quadrupole_coupling_size_MHz": 15.9, "highest_NQR_line_MHz": 4.77}, "Pd1": {"Vzz_1e21_V_per_m2": -3.33, "asymmetry": 0.9, "isotope": "105Pd", "quadrupole_coupling_size_MHz": 53.2, "highest_NQR_line_MHz": 14.3}, "Pd2": {"Vzz_1e21_V_per_m2": null}, "Al": {"Vzz_1e21_V_per_m2": -0.42, "asymmetry": 0.63, "Vzz_axis": "along c", "isotope": "27Al", "quadrupole_coupling_size_MHz": 1.49, "highest_NQR_line_MHz": 0.419}}}, "ground_state": {"method": "r²SCAN", "program": "our DFT code", "energy_above_hull_meV_per_atom": 81, "magnetic_order": "none"}, "notes_on_the_results": {"notes": ["In 10²¹ V/m², Vzz comes out as −1.44 (asymmetry 0.72) at Pd2. That isn't given as a value, since it changes much with the k-points.", "At Al, a coarser mesh of k-points changes the gradient by 20%.", "By Löwdin's projections, Al's p orbital along the axis of Vzz holds 0.75 electrons, and the two across it 0.83 each on average. These counts move charge from anions to cations, so they compare only between sites with like neighbours, and to about 0.03 electron. In our tests an imbalance of under 0.2 electron followed the gradient poorly.", "The gradient at Pd1 is what is left of large parts that cancel. In our repeats of gradients over 0.3 × 10²¹ V/m² that passed our other checks, our DFT code's and VASP's sizes differed by over a quarter at 3 of 36 sites of Pd and 12 of 55 of Pt.", "At Y, Zr and Pd1, a coarser mesh of k-points may change the gradient by up to a quarter, or by 0.04 × 10²¹ V/m² where it is small.", "Where the asymmetry is near 1, Vzz's sign and axis say little."]}, "run_times": {"this_property": ["Our DFT code, r²SCAN single point with electric field gradients, 2 runs (20 atoms): 20 s (252 k-points) and 30 s (500 k-points) on 16 vCPUs (Intel Xeon).", "Our DFT code, r²SCAN single point (20 atoms, 252 k-points): 21 s on 16 vCPUs (Intel Xeon).", "Together these used 19 vCPU-minutes."]}}